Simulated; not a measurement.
{"formula": "HfIr6Al5", "space_group": "Immm", "property": "Bader charges", "method": {"name": "r²SCAN, with Bader's analysis of the density", "program": "our DFT code", "known_error": "In our tests on over 100 crystals, our DFT code's and VASP's mean charges of an element differed by 0.01 e in the median, and by about 0.3 e at most, in perchlorates, where our DFT code's match a calculation with all the electrons."}, "notes": ["Sites are numbered by element in the order of the structure's list, and are given only where an element's atoms differ by 0.05 e or more.", "A Bader charge is not an oxidation state: in a salt it's usually smaller, and in an alloy it also counts how the atoms share the space.", "Our own script averages the atoms' charges, and gives any maximum of the density on a bond between two like atoms of a non-metal or metalloid to those atoms.", "Electrons between the atoms, as in an electride, count as an atom's unless the density has a maximum there.", "The values leave out spin–orbit coupling."], "structure": {"cell": {"a": 4.191, "b": 6.456, "c": 12.579}, "sites": [["Hf", "2a", 0, 0, 0], ["Ir", "4h", 0, 0.2349, 0.5], ["Ir", "8l", 0, 0.2571, 0.1694], ["Al", "2d", 0.5, 0, 0.5], ["Al", "4i", 0, 0, 0.331], ["Al", "4j", 0.5, 0, 0.1668]], "relaxed_in": "r²SCAN", "starting_structure": "a calculated one from the Alexandria database"}, "values": {"mean_charges_e": {"Hf": 1.83, "Ir": -2.15, "Al": 2.21}, "charges_of_unlike_sites_e": {"Al1": 2.25, "Al2": 2.25, "Al3": 2.16}, "mean_basin_volumes_Å3": {"Hf": 10.9, "Ir": 22.8, "Al": 4.5}}, "ground_state": {"method": "r²SCAN", "program": "our DFT code", "energy_above_hull_meV_per_atom": 40, "magnetic_order": "none"}, "run_times": {"this_property": ["Our DFT code, r²SCAN single point with Bader charges (12 atoms, 480 k-points): 47 s on 4 vCPUs (Intel Xeon)."]}}